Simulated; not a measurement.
{"formula": "C14H9Cl2N3O3S", "space_group": "P-1", "property": "refractive index and optical absorption", "method": {"name": "r²SCAN+rVV10 by independent particles, moved to HSE06's gap, without excitons, local fields, phonons or spin–orbit coupling", "program": "dft", "known_error": "In our tests on three crystals of molecules or rare-gas atoms the refractive index was 6 to 9% too high, partly because their relaxed cells are denser than the measured ones."}, "notes": ["Local fields, which are strong in a molecule or a molecular ion, would lower the index most along its bonds, and can halve the birefringence, though they hardly changed a carbonate's.", "The onsets rest on HSE06's gap, which is too narrow in such crystals, and leave out excitons, which lower a real edge and so take back much of that error, or reverse it. In our two tests, that gap lay 0.3 and 0.4 eV above the measured edge of absorption.", "Coordinates of k are in the reciprocal axes of the conventional cell."], "caution": "The crystal's structure or ground state is in some doubt; see the notes after the results.", "structure": {"cell": {"a": 6.866, "b": 8.085, "c": 13.775, "alpha": 73.75, "beta": 81.89, "gamma": 77.64}, "sites": [["C", "2i", 0.008, 0.2338, 0.0371], ["C", "2i", 0.0627, 0.6769, 0.1392], ["C", "2i", 0.103, 0.4052, 0.8358], ["C", "2i", 0.1092, 0.7615, 0.0389], ["C", "2i", 0.1454, 0.4599, 0.6492], ["C", "2i", 0.1727, 0.3165, 0.0113], ["C", "2i", 0.2202, 0.4021, 0.9114], ["C", "2i", 0.2437, 0.7442, 0.5515], ["C", "2i", 0.3051, 0.0192, 0.431], ["C", "2i", 0.3068, 0.8411, 0.4471], ["C", "2i", 0.3686, 0.112, 0.3351], ["C", "2i", 0.3731, 0.761, 0.3675], ["C", "2i", 0.4359, 0.0347, 0.2553], ["C", "2i", 0.4376, 0.8575, 0.2725], ["H", "2i", 0.1567, 0.6728, 0.1966], ["H", "2i", 0.1942, 0.6197, 0.7276], ["H", "2i", 0.1876, 0.5483, 0.4971], ["H", "2i", 0.2616, 0.3158, 0.0705], ["H", "2i", 0.2564, 0.0834, 0.4918], ["H", "2i", 0.3478, 0.4676, 0.8915], ["H", "2i", 0.3798, 0.622, 0.3787], ["H", "2i", 0.4898, 0.1116, 0.1828], ["H", "2i", 0.4919, 0.7934, 0.212], ["O", "2i", 0.2327, 0.8069, 0.6242], ["O", "2i", 0.3243, 0.3605, 0.3916], ["O", "2i", 0.4184, 0.3819, 0.2325], ["N", "2i", 0.1506, 0.5024, 0.7362], ["N", "2i", 0.2018, 0.5809, 0.5614], ["N", "2i", 0.3701, 0.2972, 0.3183], ["S", "2i", 0.0868, 0.277, 0.6381], ["Cl", "2i", 0.0504, 0.8705, 0.8382], ["Cl", "2i", 0.3212, 0.8555, 0.0097]], "relaxed_in": "r²SCAN+rVV10", "starting_structure": "a measured one from the Crystallography Open Database"}, "values": {"refractive_index_at_long_wavelengths": 1.91, "electronic_permittivity": 3.65, "refractive_index_at_589_nm": 2.02, "refractive_index_at_589_nm_by_polarisation": {"at 32° from a": 1.7, "at 18° from c": 2.12, "at 40° from b": 2.22}, "birefringence_at_long_wavelengths": 0.437, "birefringence_at_589_nm": 0.52, "abbe_number": null, "onset_of_direct_absorption_at_1_per_μm_eV": 2.55, "onset_above_band_gap_eV": 0.05, "onset_of_direct_absorption_at_10_per_μm_eV": 2.96, "direct_absorption_at_589_nm_per_μm": 0, "efficiency_of_an_ideal_solar_cell_0.5_μm_thick_by_direct_absorption_percent": 10.3}, "ground_state": {"method": "r²SCAN+rVV10", "program": "dft", "energy_above_hull_meV_per_atom": 369, "magnetic_order": "none"}, "notes_on_the_results": {"notes": ["Every transition is moved up by 0.84 eV, which makes the least direct gap 2.55 eV, as in HSE06. The band gap in HSE06 is 2.49 eV, and without phonons nothing is absorbed between the two.", "The transition across r²SCAN+rVV10's least direct gap, at a point near k = (0.17, 0.33, 0), is weak: its Kane energy 2|p|²/m is 0.03 eV, as a mean over polarisations. The first transition at that point whose mean Kane energy is 1 eV or more lies 1.89 eV higher.", "The polarisations' onsets lie close together: their spread, from where one reaches 1 per μm to where all do, is 0.04 eV.", "Up to 10 eV, the mean ε₂, smoothed by 0.1 eV, has peaks of 0.89 at 2.9 eV, 1.1 at 3.5 eV, 3.9 at 4.5 eV and 4.8 at 5.5 eV.", "The mean index rises by 0.2816 from 656 to 486 nm, for an Abbe number of 3.6, which doesn't count, since the crystal absorbs at or near those wavelengths.", "Sunlight (AM1.5G) offers 6.3 mA/cm² above the band gap of 2.49 eV, of which a film 500 nm thick on a mirror, with no reflection at its front, absorbs 5.1 by direct transitions. With only the radiative loss of a perfect absorber with that gap, a film's efficiency would be 10.3%.", "The remaining notes are on the crystal's structure and ground state.", "Its volume ends 6% smaller than in the measured structure from which it began. The calculation leaves out thermal and zero-point expansion.", "In our tests on crystals of molecules, so narrow a gap in r²SCAN+rVV10 was typically 25 to 40% narrower than HSE06's, which may itself be too narrow."]}, "run_times": {"this_property": ["HSE06 single point with band energies (64 atoms, 12 k-points, bands at 11 k-points): 59 s on 32 vCPUs (Intel Xeon).", "r²SCAN+rVV10 single point with independent-particle optics (64 atoms, 30 k-points, 283 bands, k·p interpolation between the k-points): 2.9 min on 16 vCPUs (Intel Xeon).", "r²SCAN+rVV10 single point with independent-particle optics (64 atoms, 30 k-points, 1 k-point for the optics, 85 empty bands): 44 s on 16 vCPUs (AMD EPYC).", "Together these used 89 vCPU-minutes."]}}